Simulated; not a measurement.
{"formula": "Ba4Bi2O", "space_group": "I4mm", "property": "point defect", "of": {"defect": "O vacancy"}, "method": {"name": "r²SCAN+rVV10 supercell at one k-point, searched from several starting structures in PBEsol, corrected for its size, and set against HSE06's band edges", "program": "VASP 6.6.1, with our DFT code for the band edges and the permittivity, and pydefect 0.10.1 for the correction", "known_error": "Seven anion vacancies' levels were 0.6 eV from measured ones on average; formation energies were 0.5 eV off for Schottky and Frenkel pairs, nearly all in halides, and a like calculation of neutral oxygen vacancies was 0.8 eV off."}, "notes": ["Charges from +2 to 0 were calculated, in a supercell of 56 atoms whose images lie 10.5 Å apart. There, at one mean-value k-point, away from Γ, VASP relaxed five defect structures with PBEsol, and then, with r²SCAN+rVV10, the best at each charge that the defect held. A relaxation stops, often at its first step in the second functional, once it is predicted to gain under 4 meV more in the first or 8 meV in the second, and that gain is counted. One that runs out of steps may have up to 50 meV left. The size correction (after Kumagai and Oba) uses a static permittivity of 19 to 24 by axis.", "The remaining notes are on the crystal's structure and ground state.", "The ground state's two gaps alone don't show whether spin–orbit coupling has inverted the bands.", "Without spin–orbit coupling, the gap in r²SCAN+rVV10 of a compound of Pb, Bi or Po can be far wider than the real one, as it is in PbTe and Bi₂Te₃.", "With spin–orbit coupling a gap in r²SCAN+rVV10 is usually too narrow, unless the bands are inverted, so it needn't be nearer the real one than the gap without."], "caution": "Some of these results are doubtful; see the notes after them.", "structure": {"cell": {"a": 5.26, "c": 18.766}, "sites": [["Ba", "2a", 0, 0, 0], ["Ba", "2a", 0, 0, 0.3436], ["Ba", "4b", 0, 0.5, 0.1632], ["Bi", "2a", 0, 0, 0.5276], ["Bi", "2a", 0, 0, 0.8023], ["O", "2a", 0, 0, 0.144]], "relaxed_in": "r²SCAN+rVV10", "starting_structure": "a calculated one from the Materials Project"}, "values": {"host_band_gap_eV": 1.07, "stable_charges": [2, 1, 0], "further_charges_may_be_stable": true, "transition_levels": [{"charges": "+2/+1", "above_valence_band_eV": 0.04, "below_conduction_band_eV": 1.03}, {"charges": "+1/0", "above_valence_band_eV": null, "below_conduction_band_eV": null}], "formation_energy_with_fermi_level_at_valence_band_top_eV": {"+2": -0.94, "+1": -0.91, "0": null}, "formation_energy_with_fermi_level_in_mid_gap_eV": -0.37, "growth_for_these_energies": {"favours_the_defect": "most", "chemical_potentials_from_elements_at_0_K_eV": {"O": -5.95}, "in_equilibrium_with": ["elemental Ba", "solid Ba₅Bi₃ from the Materials Project"]}, "opposite_growth": {"chemical_potentials_from_elements_at_0_K_eV": {"O": -4.03}, "in_equilibrium_with": ["solid Ba₂BiO from our own calculations"], "adds_to_formation_energy_eV": 1.92}, "unpaired_electrons": {"+2": 0, "+1": 1}}, "ground_state": {"method": "r²SCAN+rVV10", "program": "our DFT code", "energy_above_hull_meV_per_atom": 0, "magnetic_order": "none"}, "notes_on_the_results": {"notes": ["Aligned by the mean electrostatic potential, HSE06's valence-band top lies 0.18 eV below r²SCAN+rVV10's, and its conduction-band bottom 0.12 eV above r²SCAN+rVV10's, whose gap is 0.78 eV with the supercell's settings. These values leave out spin–orbit coupling, which narrows the ground state's gap by 0.52 eV. Unless it is said below, a deep level stays put while those edges move, so its depth changes by that edge's shift.", "The level (+1/0) isn't given: a further electron may well be held like the one before it, but this method can't show how deeply. It isn't known whether the defect can turn negative.", "At a charge of +2, its 5 nearest Ba (at first 2.65 to 2.70 Å away) move by 0.2 to 0.4 Å outwards. At a charge of +1, with one unpaired electron and 82% of the atoms' spin on six Ba, its 5 nearest Ba (at first 2.65 to 2.70 Å away) move about 0.15 Å outwards.", "That near the valence-band top, and at so high a charge, (+2/+1) may not lie in the gap at all, given the error of the correction for the cell's size.", "These further numbers aren't settled. By r²SCAN+rVV10's own states, at +2, +1 and 0, (+1/0) lies 0.18 eV inside the conduction band.", "These numbers aren't settled, and are only for information. With the Fermi level at the valence-band top, the formation energy came out at 0.16 eV or less at a charge of 0. A bound isn't a run's energy, but that of the next charge with a weakly bound carrier added.", "O₂ is taken as no richer than at 1000 K and 1 bar, and all else is at 0 K. With the Fermi level less than 0.91 eV above the valence-band top its energy is below zero, so it would form until it had pushed the Fermi level back.", "The level (+2/+1) lies inside r²SCAN's own valence band, and would leave the gap if it moved with that edge to HSE06's."]}, "run_times": {"this_property": ["Our DFT code, r²SCAN single point, 2 runs (7 atoms): 6 s (36 k-points) and 18 s (147 k-points) on 4 vCPUs (Intel Xeon).", "Our DFT code, r²SCAN single point with band energies, 2 runs (7 atoms, 100 k-points): 8 s (bands at 3 k-points) and 15 s (bands at 59 k-points) on 4 vCPUs.", "Our DFT code, HSE06 single point with band energies (7 atoms, 75 k-points, bands at 1 k-point): 65 s on 16 vCPUs (AMD EPYC).", "Our DFT code, r²SCAN single point with band energies (7 atoms, 64 k-points, bands at 4 k-points): 9 s on 4 vCPUs (AMD EPYC).", "Our DFT code, r²SCAN DFPT Γ-point phonons, permittivity and Born charges with their ground state (7 atoms, 100 k-points, 600-point k-mesh for the density and further k-points of its own for the field's response): 52 s on 16 vCPUs (AMD EPYC).", "pydefect, finite-size charge corrections, 5 runs: 2 to 3 s each on 4 vCPUs (AMD EPYC), summing to 12 s.", "Its runs, timed or not, include those on the perfect crystal, and any on an element, but not those behind its hull of competing phases."]}}